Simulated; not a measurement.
{"formula": "Bi2SnTe4", "space_group": "R-3m", "property": "Mössbauer parameters", "of": {"nucleus": "119Sn"}, "method": {"name": "r²SCAN+rVV10", "program": "dft", "known_error": "In our tests its isomer shifts missed 27 measured ones by 0.12 mm/s on average, and its splittings were typically a quarter off, and too large for tin(II)."}, "notes": ["The parameters are for atoms at rest. Velocities are for the γ ray of 23.87 keV. The splitting has the sign of eQVzz, for the excited level's tabulated quadrupole moment Q of −132 mb (Stone, IAEA, INDC(NDS)-0833, 2021).", "The isomer shift is against CaSnO₃ or SnO₂, from the density at the nucleus by a straight line that is fitted to the measured shifts of 27 sites. How well it ranks similar crystals hasn't been tested.", "Spin–orbit coupling is left out, which can move the gradients at and beside Bi, Sn and Te. In our tests it moved some heavy elements' by next to nothing, and Bi's in Bi₂Se₃ by over half.", "The remaining notes are on the crystal's structure and ground state.", "Without spin–orbit coupling, the gap in r²SCAN+rVV10 of a compound of Pb, Bi or Po can be far wider than the real one, as it is in PbTe and Bi₂Te₃.", "With spin–orbit coupling a gap in r²SCAN+rVV10 is usually too narrow, so it needn't be nearer the real one than the gap without."], "caution": "The crystal's structure or ground state is in some doubt; see the notes after the results.", "structure": {"cell": {"a": 4.416, "c": 42.382}, "sites": [["Bi", "6c", 0, 0, 0.4253], ["Sn", "3a", 0, 0, 0], ["Te", "6c", 0, 0, 0.132], ["Te", "6c", 0, 0, 0.2897]], "relaxed_in": "r²SCAN+rVV10", "starting_structure": "a calculated one from the Materials Project"}, "values": {"sites": {"Sn": {"isomer_shift_mm_per_s": 3.52, "quadrupole_splitting_mm_per_s": -0.04, "Vzz_1e21_V_per_m2": 0.48, "asymmetry": 0, "Vzz_axis": "along c"}}}, "ground_state": {"method": "r²SCAN+rVV10", "program": "dft", "energy_above_hull_meV_per_atom": 0, "magnetic_order": "none"}, "notes_on_the_results": {"notes": ["By Löwdin's projections, Sn's valence shell holds 1.88 s and 1.95 p electrons, of which the p orbital along the axis of Vzz holds 0.65 electrons, and the two across it 0.65 each on average. These counts move charge from anions to cations, so they compare only between sites with like neighbours, and to about 0.03 electron. In our tests an imbalance of under 0.2 electron followed the gradient poorly. In a few test crystals an s electron was worth about +3.6 mm/s of shift, and a p electron −0.4.", "The remaining notes are on the crystal's structure and ground state.", "Learned potentials relaxed some other structures of this formula and put them higher, and DFT didn't calculate them, so one may still be lower."]}, "run_times": {"this_property": ["r²SCAN+rVV10 single point with electric field gradients (7 atoms, 196 k-points): 16 s on 4 vCPUs (AMD EPYC).", "r²SCAN+rVV10 single point (7 atoms, 196 k-points): 19 s on 4 vCPUs (AMD EPYC).", "Together these used 2.3 vCPU-minutes."]}}